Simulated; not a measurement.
{"material": "amorphous In₅₄Sn₃₇Ga₉ oxide", "family": "amorphous oxide semiconductors", "design": {"base": "In", "second": "Sn", "second_percent": 37, "third": "Ga", "third_percent": 9, "fourth": null, "fourth_percent": 0}, "nominal_atomic_percent": {"Ga": 3.35, "In": 20.11, "O": 62.76, "Sn": 13.78}, "method": "One cell of this glass, which learned potentials quenched from the melt and DFT then relaxed. One cell's values scatter about the glass's. Springs kept the hot anions from pairing. So fast a quench leaves more disorder than a real glass has, and the composition may really crystallise or unmix. VASP then calculated the cells in r²SCAN+rVV10 at one k-point, without spin. A cell counts as relaxed if no force is over 0.15 eV/Å. A learned potential proposes how the ions follow a strain or a field, and directions in which it slides are pinned. That can leave one cell's modulus a fifth too high. The moduli are Voigt's averages, an upper bound. Neighbours are counted within 1.32 times the cation's usual distance to its three nearest anions, and their means are over the cations. The mean bond length averages each kind of bond's median. The formation energy is from the elements' crystals and molecules, whose runs had their own cutoff and k-meshes, with no correction. The electrons' responses are plain r²SCAN's. ε∞ is from our DFT code, by perturbation theory on a 3×3×3 mesh, with the cells as VASP had relaxed them. The ions' part of κ is VASP's, with Born charges from a finite field at one k-point. The spectrum is VASP's, of independent electrons on a 3×3×3 mesh, with the empty bands raised by HSE06's shift. Tauc's line is fitted where α is 30,000 to 200,000 per cm, and no gap is given where it ends well below the cells' lowest transitions. The index is at 633 nm, from our DFT code's ε∞, with that spectrum's dispersion.", "check_against_measurements": {"summary": "Against measurements on dense films and bulk glasses of oxides and oxynitrides, this method's mean error, and its root-mean-square error in a change, were: density 1% low and 5% (45 cases); Young's modulus 18% low and 21% (29 cases); index 1% high and 3% (34 cases); dielectric constant κ 3% low and 37% (76 cases); Tauc gap 13% low and 23% (31 cases, and 1 with no value). Over amorphous materials of all sorts, they were 1% high and 2% for 50 bond lengths, and 1% high and 13% for 53 coordination numbers. No formation energy or thermal conductivity was compared. Those cases had ε∞ from VASP's finite field at one k-point, so the index and κ with our DFT code's ε∞ haven't been compared with measurements.", "properties": {"density": {"bar": "met", "least_change_taken_as_resolved": "12%"}, "Young's modulus": {"bar": "missed, with an error in a change of 21% (23% among films), against a bar of 11% and 64% for predicting no change", "least_change_taken_as_resolved": "26%"}, "refractive index": {"bar": "missed, with an error in a change of 4.1% among films, against a bar of 3.5% and 19% for predicting no change", "least_change_taken_as_resolved": "7%"}, "dielectric constant κ": {"bar": "missed, with an error in a change of 37% (45% among films), against a bar of 15% and 90% for predicting no change", "least_change_taken_as_resolved": "57%"}, "mean bond length": {"bar": "missed, with an error in a change of 2.7% among films, against a bar of 2% and 22% for predicting no change", "least_change_taken_as_resolved": "4%"}, "mean coordination number": {"bar": "missed, with an error in a change of 13% (15% among films), against a bar of 10% and 69% for predicting no change", "least_change_taken_as_resolved": "17%"}}}, "atoms_in_the_cell": {"Ga": 4, "In": 20, "O": 64, "Sn": 14}, "density_g_per_cm3": 6.572, "youngs_modulus_gpa": 129.045, "mean_coordination": 5.737, "mean_bond_length_angstrom": 2.11, "formation_energy_ev_per_atom": -1.784, "static_dielectric_constant": 14.245, "refractive_index": 2.144, "bulk_modulus_gpa": 114.007, "shear_modulus_gpa": 49.203, "electronic_dielectric_constant": 4.328, "hse06_gap_between_levels_at_gamma_ev": 2.162, "failures": [], "structure_from_the_learned_potential": {"cubic_cell_side_angstrom": 11.018, "positions_angstrom": {"Ga": [[1.84, 3.378, 7.748], [2.948, 5.601, 2.012], [6.178, 1.714, 8.04], [8.661, 7.195, 9.91]], "In": [[4.758, 7.365, 4.042], [4.901, 10.638, 5.873], [3.875, 10.576, 8.773], [6.56, 7.224, 1.504], [7.477, 9.66, 3.803], [3.232, 2.509, 10.58], [7.853, 4.703, 7.385], [0.493, 9.412, 9.044], [0.093, 6.302, 3.474], [10.393, 3.427, 5.938], [4.743, 4.788, 7.323], [3.009, 5.691, 10.004], [0.595, 7.061, 0.415], [9.874, 1.622, 9.057], [2.578, 5.041, 4.947], [6.332, 1.195, 0.0], [1.905, 8.986, 3.623], [10.124, 9.569, 5.787], [3.672, 9.033, 0.637], [7.923, 5.751, 4.234]], "O": [[4.211, 6.201, 5.71], [0.542, 4.421, 4.421], [7.04, 5.195, 1.938], [7.72, 0.969, 9.218], [10.408, 7.568, 5.0], [5.585, 10.377, 3.965], [2.79, 6.977, 0.642], [2.668, 10.347, 2.086], [9.435, 3.277, 10.497], [0.018, 0.178, 9.946], [0.697, 1.605, 3.795], [4.949, 1.536, 9.457], [1.017, 10.172, 5.139], [7.015, 4.186, 5.229], [6.249, 3.536, 8.027], [5.492, 10.705, 1.146], [0.905, 2.101, 6.634], [9.612, 10.048, 3.657], [9.153, 2.103, 4.961], [2.806, 3.929, 3.113], [3.148, 3.706, 6.41], [7.77, 0.887, 3.17], [9.562, 5.809, 0.038], [10.502, 8.388, 7.584], [6.323, 1.381, 6.143], [1.666, 6.696, 6.261], [9.276, 5.369, 5.891], [0.983, 5.211, 1.669], [0.259, 8.142, 2.271], [1.474, 9.175, 10.972], [0.765, 2.924, 9.258], [4.86, 8.188, 2.106], [4.492, 2.097, 1.209], [9.931, 8.404, 10.727], [3.52, 0.873, 4.33], [7.722, 8.596, 8.805], [9.335, 5.575, 2.764], [2.36, 9.106, 8.132], [9.731, 10.974, 7.55], [7.037, 2.965, 0.878], [2.839, 0.421, 10.362], [5.009, 8.647, 7.079], [3.298, 0.461, 6.927], [0.442, 4.733, 7.395], [3.241, 3.877, 8.96], [5.906, 10.782, 7.858], [2.28, 6.806, 3.489], [5.549, 2.487, 3.418], [7.876, 8.884, 1.802], [3.498, 8.831, 5.001], [6.852, 6.881, 10.453], [1.58, 2.138, 1.011], [7.993, 9.648, 5.897], [4.696, 5.584, 2.795], [0.953, 6.011, 9.685], [9.322, 3.255, 7.813], [9.327, 6.058, 8.493], [4.765, 8.993, 9.9], [9.963, 2.93, 2.252], [3.851, 4.493, 0.542], [4.008, 6.58, 8.461], [10.484, 0.105, 1.521], [6.441, 6.182, 7.557], [6.865, 7.489, 3.902]], "Sn": [[8.743, 4.239, 1.153], [4.588, 0.648, 2.676], [9.777, 1.111, 3.251], [1.928, 0.92, 5.444], [10.53, 4.566, 9.38], [5.847, 7.707, 8.735], [7.863, 10.312, 7.816], [1.275, 0.181, 0.545], [10.72, 6.575, 6.793], [9.761, 9.269, 1.605], [7.131, 2.268, 4.61], [5.392, 3.856, 1.895], [3.206, 7.8, 6.833], [0.977, 3.292, 2.576]]}}, "structure_relaxed_by_dft": {"cubic_cell_side_angstrom": 10.996, "positions_angstrom": {"Ga": [[1.847, 3.366, 7.729], [2.948, 5.594, 2.006], [6.163, 1.71, 8.034], [8.643, 7.185, 9.89]], "In": [[4.752, 7.36, 4.04], [4.896, 10.61, 5.864], [3.864, 10.553, 8.76], [6.547, 7.208, 1.495], [7.457, 9.642, 3.785], [3.231, 2.512, 10.552], [7.841, 4.694, 7.368], [0.487, 9.388, 9.033], [0.091, 6.287, 3.47], [10.371, 3.417, 5.923], [4.734, 4.774, 7.302], [3.007, 5.689, 9.983], [0.587, 7.044, 0.419], [9.853, 1.619, 9.033], [2.583, 5.03, 4.93], [6.329, 1.178, 0.015], [1.895, 8.979, 3.619], [10.097, 9.552, 5.779], [3.667, 9.021, 0.636], [7.898, 5.741, 4.23]], "O": [[4.204, 6.19, 5.703], [0.545, 4.402, 4.411], [7.022, 5.183, 1.937], [7.714, 0.962, 9.207], [10.389, 7.561, 4.991], [5.566, 10.354, 3.95], [2.778, 6.965, 0.642], [2.658, 10.341, 2.094], [9.422, 3.28, 10.478], [0.022, 0.183, 9.916], [0.7, 1.593, 3.786], [4.94, 1.551, 9.461], [1.009, 10.155, 5.14], [6.996, 4.168, 5.22], [6.238, 3.532, 8.009], [5.461, 10.659, 1.134], [0.891, 2.087, 6.633], [9.599, 10.026, 3.651], [9.134, 2.087, 4.948], [2.807, 3.912, 3.1], [3.151, 3.674, 6.375], [7.752, 0.883, 3.135], [9.543, 5.815, 0.051], [10.479, 8.369, 7.573], [6.346, 1.347, 6.134], [1.662, 6.671, 6.257], [9.261, 5.356, 5.871], [0.974, 5.19, 1.65], [0.255, 8.129, 2.275], [1.471, 9.158, 10.96], [0.784, 2.92, 9.259], [4.837, 8.152, 2.097], [4.47, 2.09, 1.216], [9.91, 8.409, 10.696], [3.51, 0.879, 4.325], [7.71, 8.581, 8.78], [9.313, 5.563, 2.759], [2.347, 9.092, 8.109], [9.711, 10.962, 7.518], [7.027, 2.957, 0.88], [2.841, 0.418, 10.349], [5.01, 8.631, 7.051], [3.295, 0.48, 6.924], [0.45, 4.719, 7.383], [3.251, 3.885, 8.93], [5.882, 10.757, 7.863], [2.267, 6.79, 3.483], [5.537, 2.475, 3.415], [7.853, 8.873, 1.776], [3.482, 8.824, 4.994], [6.832, 6.853, 10.427], [1.58, 2.141, 1.007], [7.961, 9.625, 5.882], [4.69, 5.561, 2.824], [0.952, 6.015, 9.654], [9.299, 3.238, 7.794], [9.311, 6.045, 8.475], [4.755, 8.961, 9.878], [9.934, 2.923, 2.249], [3.875, 4.498, 0.532], [3.997, 6.573, 8.436], [10.451, 0.113, 1.507], [6.433, 6.171, 7.534], [6.861, 7.486, 3.891]], "Sn": [[8.726, 4.234, 1.151], [4.554, 0.628, 2.662], [9.76, 1.107, 3.241], [1.926, 0.92, 5.443], [10.519, 4.559, 9.356], [5.837, 7.691, 8.71], [7.843, 10.298, 7.792], [1.269, 0.191, 0.539], [10.697, 6.561, 6.779], [9.742, 9.251, 1.601], [7.117, 2.254, 4.595], [5.373, 3.843, 1.902], [3.198, 7.787, 6.818], [0.975, 3.283, 2.571]]}}, "run_times": ["r²SCAN response to a field in our DFT code, 4 runs (102 atoms): 34 to 37 s each on one H100."]}